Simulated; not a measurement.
{"formula": "LaMgIr2Ga2", "space_group": "P-3m1", "property": "electric field gradients and quadrupole couplings", "method": {"name": "r²SCAN", "program": "dft", "known_error": "These runs use's own PAW data, which differ from the ground state's."}, "notes": ["The gradients are for atoms at rest. Vzz is the tensor's principal value of largest size. A coupling is the size of eQVzz/h, for the isotope's tabulated quadrupole moment Q (Stone, IAEA, INDC(NDS)-0833, 2021).", "Spin–orbit coupling is left out, which can move the gradients at and beside Ir. In our tests it moved some heavy elements' by next to nothing, and Bi's in Bi₂Se₃ by over half."], "caution": "Some of these results are doubtful; see the notes after them.", "values": {"sites": {"La": {"Vzz_1e21_V_per_m2": -10.9, "asymmetry": 0.0, "isotope": "139La", "quadrupole_coupling_size_MHz": 54.5, "highest_NQR_line_MHz": 11.7}, "Mg": {"Vzz_1e21_V_per_m2": 0.52, "asymmetry": 0.0, "isotope": "25Mg", "quadrupole_coupling_size_MHz": 2.48, "highest_NQR_line_MHz": 0.745}, "Ir": {"Vzz_1e21_V_per_m2": 16.5, "asymmetry": 0.0, "Vzz_axis": "along c (towards a neighbouring Ga)", "isotope": "191Ir", "quadrupole_coupling_size_MHz": 326, "highest_NQR_line_MHz": 163}, "Ga": {"Vzz_1e21_V_per_m2": 9.06, "asymmetry": 0.0, "isotope": "69Ga", "quadrupole_coupling_size_MHz": 37.4, "highest_NQR_line_MHz": 18.7}}}, "structure": {"cell": {"a": 4.344, "c": 6.997}, "sites": [["La", "1a", 0, 0, 0], ["Mg", "1b", 0, 0, 0.5], ["Ir", "2d", "1/3", "2/3", 0.3023], ["Ga", "2d", "1/3", "2/3", 0.6856]], "relaxed_in": "r²SCAN", "starting_structure": "a calculated one from the Alexandria database"}, "ground_state": {"method": "r²SCAN", "program": "dft", "energy_above_hull_meV_per_atom": 2, "magnetic_order": "none"}, "notes_on_the_results": {"notes": ["By Löwdin's projections in the DFT code, Ir's d orbitals hold 8.26 electrons, and dxy + dx²−y² − (dxz + dyz)/2 − dz² is −0.04, with z along the axis of Vzz. These counts move charge from anions to cations, so they compare only between sites with like neighbours, and to about 0.03 electron. A positive imbalance makes Vzz more positive, but uneven p orbitals, which aren't counted, often outweigh it.", "The gradient at Ir is less sure than the known error says.", "At La, Mg and Ga, a coarser mesh of k-points may change the gradient by up to a quarter, or by 0.04 × 10²¹ V/m² where it is small."]}, "run_times": {"this_property": ["r²SCAN single point with electric field gradients (6 atoms, 3,600 k-points): 2.1 min on 4 vCPUs (Intel Xeon).", "r²SCAN single point with electric field gradients on a coarser k-mesh as a check (6 atoms, 2,025 k-points): 22 s on 4 vCPUs (Intel Xeon).", "r²SCAN single point (6 atoms, 972 k-points): 17 s on 4 vCPUs (AMD EPYC).", "Together these used 11 vCPU-minutes."]}}